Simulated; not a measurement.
{"formula": "Li4Ca2MgSi2N6", "space_group": "C2/m", "property": "electric field gradients and quadrupole couplings", "method": {"name": "r²SCAN", "program": "dft", "known_error": "In our tests on 74 crystals, 83 quadrupole couplings of various elements lay typically 10% from the measured ones, and within 25% four times in five, though small ones can be far off."}, "notes": ["The gradients are for atoms at rest. Vzz is the tensor's principal value of largest size. A coupling is the size of eQVzz/h, for the isotope's tabulated quadrupole moment Q (Stone, IAEA, INDC(NDS)-0833, 2021). A site's number counts its element's sites in the structure's order.", "The remaining notes are on the crystal's structure and ground state.", "The gap in r²SCAN is typically 20 to 30% too narrow, by our tests."], "structure": {"cell": {"a": 5.876, "b": 9.774, "c": 5.597, "beta": 94.88}, "sites": [["Li", "8j", 0.1611, 0.1711, 0.6244], ["Ca", "4g", 0, 0.3221, 0], ["Mg", "2a", 0, 0, 0], ["Si", "4i", 0.3213, 0, 0.3674], ["N", "4i", 0.378, 0, 0.6873], ["N", "8j", 0.1776, 0.1442, 0.2521]], "relaxed_in": "r²SCAN", "starting_structure": "a calculated one from the Materials Project"}, "values": {"sites": {"Li": {"Vzz_1e21_V_per_m2": 0.129, "asymmetry": 0.53, "isotope": "7Li", "quadrupole_coupling_size_MHz": 0.125, "highest_NQR_line_MHz": 0.065}, "Ca": {"Vzz_1e21_V_per_m2": -1.55, "asymmetry": 0.45, "isotope": "43Ca", "quadrupole_coupling_size_MHz": 1.53, "highest_NQR_line_MHz": 0.321}, "Mg": {"Vzz_1e21_V_per_m2": 4.5, "asymmetry": 0.18, "isotope": "25Mg", "quadrupole_coupling_size_MHz": 21.6, "highest_NQR_line_MHz": 6.45}, "Si": {"Vzz_1e21_V_per_m2": 2.78, "asymmetry": 0.41}, "N1": {"Vzz_1e21_V_per_m2": -2.55, "asymmetry": 0.74, "Vzz_axis": "along b", "isotope": "14N", "quadrupole_coupling_size_MHz": 1.26, "highest_NQR_line_MHz": 1.18}, "N2": {"Vzz_1e21_V_per_m2": -1.03, "asymmetry": 0.48, "Vzz_axis": "at 78° to its shortest bond (to Si)", "isotope": "14N", "quadrupole_coupling_size_MHz": 0.507, "highest_NQR_line_MHz": 0.442}}}, "ground_state": {"method": "r²SCAN", "program": "dft", "energy_above_hull_meV_per_atom": 0, "magnetic_order": "none"}, "notes_on_the_results": {"notes": ["By Löwdin's projections, N1's p orbital along the axis of Vzz holds 1.64 electrons, and the two across it 1.49 each on average; N2's p orbital along the axis of Vzz holds 1.62 electrons, and the two across it 1.54 each on average. These counts move charge from anions to cations, so they compare only between sites with like neighbours, and to about 0.03 electron. In our tests an imbalance of under 0.2 electron followed the gradient poorly."]}, "run_times": {"this_property": ["r²SCAN single point with electric field gradients (15 atoms, 240 k-points): 18 s on 4 vCPUs (AMD EPYC).", "r²SCAN single point (15 atoms, 240 k-points): 24 s on 4 vCPUs (AMD EPYC).", "Together these used 2.8 vCPU-minutes."]}}